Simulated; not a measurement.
{"formula": "ZrTiNi2Cu2Al2", "space_group": "P-4m2", "property": "orbital make-up of the electronic states", "method": {"name": "r²SCAN, with Löwdin's projections of the states", "program": "our DFT code", "known_error": "In our tests on 61 crystals, our DFT code and VASP agreed within 0.05 eV on a centre and 1 point on a share nine times in ten, but another choice of orbitals often changes a share by 10 to 60% of itself, and typically moves a centre by 0.1 eV, or by 0.3 for an early metal's d and 0.7 for a metal's p."}, "notes": ["Our DFT code projects the states on free atoms' orbitals, made orthogonal by Löwdin's method, and our own script averages over energy, so counts and shares are approximate.", "A shell's centre is the mean energy of the middle 80% of its filled states, over all its element's atoms, and its marks are the means around their 10% and 90% points. Its count includes its share of the bonds, so a formally empty shell has one too.", "Energies are from the Fermi level, and states are counted down to −12 eV, or −17 for Zr 4d, Ti 3d and Al 3p. A shell may have gaps between its marks, so its centre is a mean and needn't be a level. Weight in a distant band can pull a mark far out, and the centre too.", "Densities of states are of both spins, and are converged to about 5%, except beside narrow peaks and in dips. Those at the Fermi level are averaged over about 0.1 eV, so beside a steep edge they take in its tail.", "The rest of the states lies in shells that aren't named, such as most elements' outer s, or in no orbital, as between the atoms. Most metals' empty p shells aren't projected on, so their neighbours' counts and shares take in part of that weight."], "values": {"filled_shells": {"Zr 4d": {"electrons_per_atom": 3.3, "centre_eV": -2.64, "lower_mark_eV": -5.5, "upper_mark_eV": -0.3}, "Ti 3d": {"electrons_per_atom": 3.0, "centre_eV": -2.17, "lower_mark_eV": -4.9, "upper_mark_eV": -0.3}, "Ni 3d": {"electrons_per_atom": 8.9, "centre_eV": -2.08, "lower_mark_eV": -3.3, "upper_mark_eV": -1.0}, "Cu 3d": {"electrons_per_atom": 9.7, "centre_eV": -3.64, "lower_mark_eV": -4.4, "upper_mark_eV": -2.3}, "Al 3p": {"electrons_per_atom": 2.7, "centre_eV": -3.22, "lower_mark_eV": -5.9, "upper_mark_eV": -0.6}}, "states_at_the_fermi_level_per_eV_per_atom": 0.45, "mean_states_per_eV_per_atom_in_ranges_from_the_fermi_level": {"−1.5 to 0 eV": 0.68, "−0.3 to 0 eV": 0.63, "0 to 0.3 eV": 0.29, "0 to 1.5 eV": 0.44}, "shares_at_the_fermi_level_percent": {"Ni 3d": 26, "Zr 4d": 21, "Ti 3d": 21, "Al 3p": 15, "Cu 3d": 9, "the rest": 8}, "states_at_the_fermi_level_per_eV_per_atom_of_its_element": {"Zr 4d": 0.76, "Ti 3d": 0.76, "Ni 3d": 0.46, "Cu 3d": 0.16, "Al 3p": 0.26}}, "structure": {"cell": {"a": 4.252, "c": 6.059}, "sites": [["Zr", "1a", 0, 0, 0], ["Ti", "1c", 0.5, 0.5, 0.5], ["Ni", "2g", 0, 0.5, 0.2662], ["Cu", "2g", 0, 0.5, 0.7305], ["Al", "1b", 0.5, 0.5, 0], ["Al", "1d", 0, 0, 0.5]], "relaxed_in": "r²SCAN", "starting_structure": "a calculated one from the Open Quantum Materials Database"}, "ground_state": {"method": "r²SCAN", "program": "our DFT code", "energy_above_hull_meV_per_atom": 20, "magnetic_order": "none"}, "notes_on_the_results": {"notes": ["Within 1.5 eV of the Fermi level the density of states, per eV and atom and averaged over about 0.1 eV, is highest (1.21) at the upper end of that range. Within 1.5 eV of the Fermi level it is lowest (0.22) at +0.35 eV."]}, "run_times": {"this_property": ["Our DFT code, r²SCAN single point with density of states (8 atoms, 384 k-points, 2,816-point k-mesh for the density of states): 29 s on 16 vCPUs (Intel Xeon)."]}}